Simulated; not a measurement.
{"formula": "YNiAuSi2", "space_group": "I-4m2", "property": "relaxed structure and formation energy", "method": {"name": "r²SCAN", "program": "our DFT code", "known_error": "On alloys and other crystals with few anions or none in our tests, it missed measured formation enthalpies by 0.05 eV per atom and volumes by 1.5% on average. Its competing phases and elements may have used any of our builds. Put on one zero, their energies agreed within 0.13 meV per atom in nine of ten, but about one magnetic run in fifty ended in another state."}, "notes": ["A learned potential took the relaxation's first steps, and DFT finished it. No distortion of lower symmetry was looked for, except any that an order of spins or orbitals brings, so the crystal may be unstable against one.", "The values with spin–orbit coupling rest on a further run, with no atom moved. All the others leave it out. In our tests on six compounds, our DFT code and VASP differed by 0.01 eV per atom on average in the coupling's effect on the formation energy.", "The hull is built from a list of measured and predicted phases of these elements, in the same method. Most of those were relaxed by a learned potential and then loosely by DFT, which in a few left the potential's cell as it was.", "In our tests the cohesive energies of 22 transition metals missed by 0.4 eV per atom on average, and a compound carries its elements' errors in proportion.", "The states at the Fermi level are averaged over about 0.1 eV.", "The formation energy is relative to hcp Y (ferromagnetic in r²SCAN, unlike the real metal; the moments lower that metal by about 40 meV per Y atom), ferromagnetic fcc Ni, fcc Au and diamond Si.", "Our list of phases has no other structure of this formula, so none was compared."], "structure": {"cell": {"a": 4.064, "c": 9.997}, "sites": [["Y", "2a", 0, 0, 0], ["Ni", "2c", 0, 0.5, 0.25], ["Au", "2d", 0, 0.5, 0.75], ["Si", "4e", 0, 0, 0.3837]], "relaxed_in": "r²SCAN", "before_relaxation": {"source": "a calculated one from the Open Quantum Materials Database", "space_group": "I-4m2", "cell": {"a": 4.09, "c": 10.121}, "sites": [["Y", "2a", 0, 0, 0], ["Ni", "2c", 0, 0.5, 0.25], ["Au", "2d", 0, 0.5, 0.75], ["Si", "4e", 0, 0, 0.3847]]}}, "values": {"formation_energy_eV_per_atom": -0.704, "energy_above_hull_meV_per_atom": 49, "cohesive_energy_eV_per_atom": 5.01, "band_gap_eV": 0.0, "states_at_fermi_level_per_eV_per_atom": 0.35, "unenhanced_sommerfeld_coefficient_mJ_per_K2_per_mol_of_atoms": 0.82, "density_g_per_cm3": 8.06, "volume_Å3_per_atom": 16.51, "magnetic_order": "none", "formation_energy_with_spin_orbit_eV_per_atom": -0.723, "band_gap_with_spin_orbit_eV": 0.0, "states_at_fermi_level_with_spin_orbit_per_eV_per_atom": 0.35, "dimensions_of_bonding": 3, "is_polar": false, "nearest_neighbours_Å": {"Si–Si": 2.33, "Au–Si": 2.43, "Ni–Si": 2.43, "Y–Si": 3.1}, "neighbours": {"Y": "8 Si at 3.10 Å, 4 Ni at 3.22 Å and 4 Au at 3.22 Å", "Ni": "4 Si at 2.43 Å, 4 Au at 2.87 Å and 4 Y at 3.22 Å", "Au": "4 Si at 2.43 Å, 4 Ni at 2.87 Å and 4 Y at 3.22 Å", "Si": "1 Si at 2.33 Å, 2 Ni at 2.43 Å, 2 Au at 2.43 Å and 4 Y at 3.10 Å"}, "lowest_mixture_of_other_formulas": [{"formula": "YAu2Si", "space_group": "Pnma", "share_of_atoms": 0.4, "formation_energy_eV_per_atom": -0.753, "structure_is_by_analogy": true}, {"formula": "Y2Ni3Si6", "space_group": "Cmmm", "share_of_atoms": 0.367, "formation_energy_eV_per_atom": -0.749, "structure_is_from": "our own calculations"}, {"formula": "YNi2Si2", "space_group": "I4/mmm", "share_of_atoms": 0.167, "formation_energy_eV_per_atom": -0.873, "structure_is_from": "the Materials Project"}, {"formula": "NiSi", "space_group": "Pnma", "share_of_atoms": 0.067, "formation_energy_eV_per_atom": -0.475, "structure_is_from": "the Materials Project"}], "energy_above_that_mixture_meV_per_atom": 49}, "notes_on_the_results": {"notes": ["No lower state came from starting with parallel or opposed spins."]}, "run_times": {"relaxation_and_ground_state": ["The learned potential PET-OMat, first guess at the structure, which DFT may not use (5 atoms): 8 s on 4 vCPUs (Intel Xeon).", "Our DFT code, r²SCAN single point, 10 runs: from 7 s (5 atoms, 128 k-points, spin-polarised) to 25 s (10 atoms, 200 k-points, spin-polarised, light settings) on 4 vCPUs (AMD EPYC), summing to 2.0 min.", "Our DFT code, r²SCAN single point (10 atoms, 288 k-points, spin-polarised, light settings): 17 s on 16 vCPUs (AMD EPYC).", "Our DFT code, r²SCAN relaxation (5 atoms, 512 k-points, 6 steps): 14 s on 4 vCPUs (AMD EPYC).", "Our DFT code, r²SCAN single point with band energies (5 atoms, 512 k-points, bands at 284 k-points): 20 s on 4 vCPUs (AMD EPYC).", "Our DFT code, r²SCAN single point with density of states (5 atoms, 243 k-points, 1,944-point k-mesh for the density of states): 15 s on 4 vCPUs (AMD EPYC).", "Our DFT code, r²SCAN+SOC single point with density of states (5 atoms, 243 k-points, 1,944-point k-mesh for the density of states): 14 s on 16 vCPUs (AMD EPYC).", "Together these used 20 vCPU-minutes."]}}